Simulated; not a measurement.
{"formula": "C21H16Cl2O", "space_group": "C2/c", "property": "electric field gradients and quadrupole couplings", "method": {"name": "r²SCAN+rVV10", "program": "dft", "known_error": "In our tests on 74 crystals, 83 quadrupole couplings of various elements lay typically 10% from the measured ones, and within 25% four times in five, though small ones can be far off."}, "notes": ["The gradients are for atoms at rest. Vzz is the tensor's principal value of largest size. A coupling is the size of eQVzz/h, for the isotope's tabulated quadrupole moment Q (Stone, IAEA, INDC(NDS)-0833, 2021). A site's number counts its element's sites in the structure's order.", "Our tests had no ²H. Where water or a CH₃, NH₃ or NH₄ group turns, a measured coupling is an average, and can be far smaller."], "caution": "The crystal's structure or ground state is in some doubt; see the notes after the results.", "values": {"sites": {"C1": {"Vzz_1e21_V_per_m2": 3.15, "asymmetry": 0.27}, "C2": {"Vzz_1e21_V_per_m2": 2.37, "asymmetry": 0.03}, "C3": {"Vzz_1e21_V_per_m2": 3.93, "asymmetry": 0.27}, "C4": {"Vzz_1e21_V_per_m2": 2.81, "asymmetry": 0.41}, "C5": {"Vzz_1e21_V_per_m2": 2.87, "asymmetry": 0.39}, "C6": {"Vzz_1e21_V_per_m2": 2.29, "asymmetry": 0.43}, "C7": {"Vzz_1e21_V_per_m2": 3.39, "asymmetry": 0.14}, "C8": {"Vzz_1e21_V_per_m2": 0.71, "asymmetry": 0.7}, "C9": {"Vzz_1e21_V_per_m2": 3.12, "asymmetry": 0.11}, "C10": {"Vzz_1e21_V_per_m2": 2.67, "asymmetry": 0.28}, "C11": {"Vzz_1e21_V_per_m2": -3.77, "asymmetry": 0.53}, "C12": {"Vzz_1e21_V_per_m2": 2.51, "asymmetry": 0.25}, "H1": {"Vzz_1e21_V_per_m2": 2.82, "asymmetry": 0.06, "isotope": "2H", "quadrupole_coupling_size_MHz": 0.195, "highest_NQR_line_MHz": 0.149}, "H2": {"Vzz_1e21_V_per_m2": 2.84, "asymmetry": 0.07, "isotope": "2H", "quadrupole_coupling_size_MHz": 0.196, "highest_NQR_line_MHz": 0.15}, "H3": {"Vzz_1e21_V_per_m2": 2.75, "asymmetry": 0.03, "isotope": "2H", "quadrupole_coupling_size_MHz": 0.19, "highest_NQR_line_MHz": 0.144}, "H4": {"Vzz_1e21_V_per_m2": 2.83, "asymmetry": 0.06, "isotope": "2H", "quadrupole_coupling_size_MHz": 0.196, "highest_NQR_line_MHz": 0.149}, "H5": {"Vzz_1e21_V_per_m2": 2.91, "asymmetry": 0.07, "isotope": "2H", "quadrupole_coupling_size_MHz": 0.201, "highest_NQR_line_MHz": 0.154}, "H6": {"Vzz_1e21_V_per_m2": 2.78, "asymmetry": 0.03, "isotope": "2H", "quadrupole_coupling_size_MHz": 0.192, "highest_NQR_line_MHz": 0.146}, "H7": {"Vzz_1e21_V_per_m2": 2.84, "asymmetry": 0.04, "isotope": "2H", "quadrupole_coupling_size_MHz": 0.196, "highest_NQR_line_MHz": 0.149}, "H8": {"Vzz_1e21_V_per_m2": 2.88, "asymmetry": 0.07, "isotope": "2H", "quadrupole_coupling_size_MHz": 0.199, "highest_NQR_line_MHz": 0.153}, "O": {"Vzz_1e21_V_per_m2": -17.6, "asymmetry": 0.12, "isotope": "17O", "quadrupole_coupling_size_MHz": 10.9, "highest_NQR_line_MHz": 3.26}, "Cl": {"Vzz_1e21_V_per_m2": 34.4, "asymmetry": 0.15, "Vzz_axis": "towards a neighbouring C", "isotope": "35Cl", "quadrupole_coupling_size_MHz": 68.0, "highest_NQR_line_MHz": 34.1}}}, "structure": {"cell": {"a": 19.74, "b": 10.766, "c": 7.497, "beta": 89.77}, "sites": [["C", "4e", 0, 0.0049, 0.25], ["C", "4e", 0, 0.1349, 0.25], ["C", "4e", 0, 0.4023, 0.25], ["C", "8f", 0.0565, 0.2052, 0.1824], ["C", "8f", 0.0571, 0.3314, 0.1775], ["C", "8f", 0.0632, 0.0666, 0.7399], ["C", "8f", 0.065, 0.1832, 0.6555], ["C", "8f", 0.1136, 0.4033, 0.0942], ["C", "8f", 0.1232, 0.0243, 0.8204], ["C", "8f", 0.1236, 0.2533, 0.6485], ["C", "8f", 0.1817, 0.2085, 0.7301], ["C", "8f", 0.1821, 0.0943, 0.8165], ["H", "8f", 0.02, 0.2199, 0.5926], ["H", "8f", 0.0983, 0.1553, 0.1216], ["H", "8f", 0.0937, 0.4611, -0.0136], ["H", "8f", 0.123, 0.0625, 0.3933], ["H", "8f", 0.1237, 0.3423, 0.582], ["H", "8f", 0.1368, 0.4656, 0.1919], ["H", "8f", 0.1524, 0.3417, 0.0408], ["H", "8f", 0.2274, 0.062, 0.8829], ["O", "4e", 0, 0.5177, 0.25], ["Cl", "8f", 0.246, 0.2004, 0.2695]], "relaxed_in": "r²SCAN+rVV10", "starting_structure": "a measured one from the Crystallography Open Database"}, "ground_state": {"method": "r²SCAN+rVV10", "program": "dft", "energy_above_hull_meV_per_atom": 189, "magnetic_order": "none"}, "notes_on_the_results": {"notes": ["By Löwdin's projections, Cl's p orbital along the axis of Vzz holds 1.28 electrons, and the two across it 1.93 each on average. These counts move charge from anions to cations, so they compare only between sites with like neighbours, and to about 0.03 electron. In our tests such counts followed large changes of a gradient, but not always those of about 10%.", "The remaining notes are on the crystal's structure and ground state.", "In our tests on crystals of molecules, so narrow a gap in r²SCAN+rVV10 was typically 25 to 40% narrower than HSE06's, which may itself be too narrow."]}, "run_times": {"this_property": ["r²SCAN+rVV10 single point with electric field gradients (80 atoms, 48 k-points): 42 s on 16 vCPUs (Intel Xeon).", "r²SCAN+rVV10 single point (80 atoms, 48 k-points): 23 s on 16 vCPUs (AMD EPYC).", "Together these used 17 vCPU-minutes."]}}